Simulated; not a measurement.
{"formula": "Ca2LaNi4In2", "space_group": "C2/m", "property": "relaxed structure and formation energy", "method": {"name": "r²SCAN", "program": "dft", "known_error": "On alloys and other crystals with few anions or none in our tests, it missed measured formation enthalpies by 0.05 eV per atom and volumes by 1.5% on average. Its competing phases and elements may have used any of our builds. Put on one zero, their energies agreed within 0.13 meV per atom in nine of ten, but about one magnetic run in fifty ended in another state."}, "notes": ["A learned potential took the relaxation's first steps, and DFT finished it. No distortion of lower symmetry was looked for, except any that an order of spins or orbitals brings, so the crystal may be unstable against one.", "The hull is built from a list of measured and predicted phases of these elements, in the same method. Most of those were relaxed by a learned potential and then loosely by DFT, which in a few left the potential's cell as it was.", "In our tests the cohesive energies of 22 transition metals missed by 0.4 eV per atom on average, and a compound carries its elements' errors in proportion.", "The states at the Fermi level are averaged over about 0.1 eV.", "A label such as Ni1 counts that element's sites, in the structure's order.", "Our list of phases has no other structure of this formula, so none was compared."], "structure": {"cell": {"a": 10.064, "b": 4.379, "c": 8.434, "beta": 97.6}, "sites": [["Ca", "4i", 0.3687, 0, 0.6128], ["La", "2a", 0, 0, 0], ["Ni", "4i", 0.0754, 0, 0.6295], ["Ni", "4i", 0.2547, 0, 0.9192], ["In", "4i", 0.325, 0, 0.2276]], "relaxed_in": "r²SCAN", "before_relaxation": {"source": "a calculated one from the Open Quantum Materials Database", "space_group": "C2/m", "cell": {"a": 10.061, "b": 4.373, "c": 8.499, "beta": 97.71}, "sites": [["Ca", "4i", 0.3705, 0, 0.6128], ["La", "2a", 0, 0, 0], ["Ni", "4i", 0.076, 0, 0.6278], ["Ni", "4i", 0.2638, 0, 0.9185], ["In", "4i", 0.322, 0, 0.2288]]}}, "values": {"formation_energy_eV_per_atom": -0.303, "energy_above_hull_meV_per_atom": 95, "cohesive_energy_eV_per_atom": 3.8, "band_gap_eV": 0.0, "states_at_fermi_level_per_eV_per_atom": 0.61, "unenhanced_sommerfeld_coefficient_mJ_per_K2_per_mol_of_atoms": 1.44, "density_g_per_cm3": 6.16, "volume_Å3_per_atom": 20.47, "magnetic_order": "none", "dimensions_of_bonding": 3, "is_polar": false, "nearest_neighbours_Å": {"Ni–Ni": 2.49, "Ni–In": 2.59, "La–Ni": 2.74, "Ca–Ni": 2.96}, "neighbours": {"Ca": "6 Ni at 2.96 to 3.10 Å, 4 In (1 at 3.20, 1 at 3.22 and 2 at 3.33 Å) and 3 Ca (1 at 3.46 and 2 at 3.59 Å)", "La": "8 Ni (2 at 2.74, 4 at 3.30 and 2 at 3.31 Å, the nearest two 180° apart) and 6 In (4 at 3.53 and 2 at 3.57 Å)", "Ni1": "2 Ni at 2.49 and 2.84 Å, 2 In at 2.63 Å, 5 Ca (1 at 2.97, 2 at 3.01 and 2 at 3.10 Å) and 1 La at 3.31 Å", "Ni2": "3 Ni (2 at 2.59 and 1 at 2.84 Å), 3 In (2 at 2.59 and 1 at 2.60 Å), 3 La (1 at 2.74 and 2 at 3.30 Å) and 1 Ca at 2.96 Å", "In": "5 Ni (2 at 2.59, 1 at 2.60 and 2 at 2.63 Å), 4 Ca (1 at 3.20, 1 at 3.22 and 2 at 3.33 Å) and 3 La (2 at 3.53 and 1 at 3.57 Å) [distorted icosahedron]"}, "lowest_mixture_of_other_formulas": [{"formula": "CaIn", "space_group": "I4/mmm", "share_of_atoms": 0.444, "formation_energy_eV_per_atom": -0.586, "structure_is_from": "the Materials Project"}, {"formula": "La5Ni19", "space_group": "R-3m", "share_of_atoms": 0.444, "formation_energy_eV_per_atom": -0.252, "structure_is_by_analogy": true}, {"formula": "LaNi5", "space_group": "P6/mmm", "share_of_atoms": 0.111, "formation_energy_eV_per_atom": -0.235, "structure_is_from": "the Materials Project"}], "energy_above_that_mixture_meV_per_atom": 95}, "notes_on_the_results": {"notes": ["The formation energy is relative to fcc Ca, double hcp La, ferromagnetic fcc Ni and tetragonal In.", "No lower state came from starting with parallel or opposed spins."]}, "run_times": {"relaxation_and_ground_state": ["The learned potential PET-OMat, first guess at the structure, which DFT may not use (9 atoms): 10 s on 4 vCPUs (AMD EPYC).", "r²SCAN single point, 2 runs (9 atoms): 16 s (200 k-points, light settings) and 21 s (60 k-points, spin-polarised) on 4 vCPUs (AMD EPYC).", "r²SCAN single point, 9 runs: from 7 s (9 atoms, 200 k-points, spin-polarised, light settings) to 22 s (18 atoms, 100 k-points, spin-polarised, light settings) on 16 vCPUs (AMD EPYC), summing to 1.9 min.", "r²SCAN relaxation (9 atoms, 225 k-points, 6 steps): 18 s on 16 vCPUs (AMD EPYC).", "r²SCAN single point with band energies (9 atoms, 240 k-points, bands at 347 k-points): 23 s on 16 vCPUs (AMD EPYC).", "Together these used 44 vCPU-minutes."]}}